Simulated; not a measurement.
{"formula": "Ti2AlN", "space_group": "P6_3/mmc", "property": "sound speeds, the Debye temperature, and rough estimates of the thermal conductivity", "method": {"name": "Christoffel's equation for sound, starting from the crystal as relaxed in r²SCAN+D3", "program": "dft", "run_in": "r²SCAN+D3", "by_quantity": ["Debye temperature, longitudinal speed of sound, transverse speed of sound: r²SCAN+D3, from the elastic constants"], "in_general": "The elastic constants, from strained cells in the ground state's own method, give the speeds and the Debye temperature. Cahill's model gives the conductivity of a glass, and Slack's formula a rough one for the crystal, with no scattering calculated and the anharmonicity guessed from Poisson's ratio. In our test on 51 measured crystals, with r²SCAN's elastic constants, Slack's was typically off by a factor of 2.6, either way. The ground state's own program gives the stresses. Our own scripts fit the elastic constants to them, and apply the published formulas."}, "structure": {"cell": {"a": 2.96, "c": 13.549}, "sites": [["Ti", "4f", "1/3", "2/3", 0.586], ["Al", "2c", "1/3", "2/3", 0.25], ["N", "2a", 0, 0, 0]], "relaxed_in": "r²SCAN+D3", "starting_structure": "a calculated one from the Materials Project"}, "values": {"longitudinal_sound_speed_of_a_polycrystal_in_km/s": 8.96, "shear_sound_speed_of_a_polycrystal_in_km/s": 5.54, "Debye_mean_of_the_sound_speeds_in_km/s": 6.1, "highest_sound_speed_in_any_direction_in_km/s": 9.08, "lowest_sound_speed_in_any_direction_in_km/s": 5.21, "acoustic_impedance_of_a_polycrystal_in_MRayl": 39.6, "Debye_temperature_from_the_elastic_constants_in_K": 776, "least_lattice_thermal_conductivity_at_300_K_by_Cahill's_model_in_W/(m_K)": 1.45, "lattice_thermal_conductivity_at_300_K_by_Slack's_formula_in_W/(m_K)": null}, "notes_on_the_results": {"notes": ["Sound, from the elastic constants by the DFT code's r²SCAN+D3: in a polycrystal 8.96 km/s lengthwise and 5.54 in shear, from a bulk modulus of 174 GPa, a shear modulus of 135 GPa and a density of 4.42 g/cm³. Its acoustic impedance is 39.6 MRayl.", "The three waves' speeds in km/s are 8.91, 5.72 and 5.59 along a; 8.57, 5.72 and 5.72 along c. Over all directions they range from 5.21 to 9.08.", "Debye temperature: 776 K, from a mean speed of 6.10 km/s, which is over the single crystal's directions and weights the slowest waves most.", "Cahill's model gives 1.45 W/(m K) at 300 K for the conductivity that its lattice would have as a glass, which is roughly the least that it could have.", "In r²SCAN+D3 it is a metal, whose electrons carry and scatter heat, so Slack's estimate is left out."]}, "run_times": {"this_calculation": ["r²SCAN+D3 relaxation in a fixed cell for the elastic constants, 4 runs (8 atoms, 2,645 k-points): from 9 s (3 steps) to 91 s (5 steps) on 16 vCPUs, summing to 2.8 min."]}}